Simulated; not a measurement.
{"formula": "Cu8Fe2O5(PO4)4", "space_group": "C2/m", "property": "electric field gradients and quadrupole couplings", "method": {"name": "r²SCAN+U (U = 3 eV on Cu and 2.5 eV on Fe)", "program": "dft", "known_error": "In our tests on 74 crystals, none a known magnet or with a U, 83 quadrupole couplings lay typically 10% from the measured ones, but small ones can be far off, and in four salts with nearly degenerate d orbitals Fe's Mössbauer splittings were mostly 1.6 to 3 times too large."}, "notes": ["The gradients are for atoms at rest. Vzz is the tensor's principal value of largest size. A coupling is the size of eQVzz/h, for the isotope's tabulated quadrupole moment Q (Stone, IAEA, INDC(NDS)-0833, 2021). A site's number counts its element's sites in the structure's order.", "The gradients are those of the magnetic state, whose order, uneven filling of the orbitals or slight distortion can give a site a gradient or an asymmetry that the structure's symmetry forbids. Where it makes a site's atoms differ, the largest is given. An NQR line leaves out the hyperfine field of that order, which would split it.", "The remaining notes are on the crystal's structure and ground state.", "In our tests on ten oxides and oxychlorides of divalent Cu, the gap in r²SCAN with a U missed measured ones by 0.4 eV on average, and was from 1.0 too narrow to 0.4 too wide.", "r²SCAN+U can choose the wrong magnetic order, or give one to a crystal that really has none.", "Where Cu is beyond divalent, the gap and the moments can be false: r²SCAN with a U gave both to LaCuO₃, whose films are paramagnetic metals (Wang et al., arXiv:2504.07369, 2025)."], "caution": "Some of these results are doubtful; see the notes after them.", "values": {"sites": {"Cu1": {"Vzz_1e21_V_per_m2": 19.8, "asymmetry": 0.58, "Vzz_axis": "towards a neighbouring O", "isotope": "63Cu", "quadrupole_coupling_size_MHz": 105, "highest_NQR_line_MHz": 55.5}, "Cu2": {"Vzz_1e21_V_per_m2": 18.1, "asymmetry": 0.84, "Vzz_axis": "towards a neighbouring O", "isotope": "63Cu", "quadrupole_coupling_size_MHz": 96.5, "highest_NQR_line_MHz": 53.6}, "Cu3": {"Vzz_1e21_V_per_m2": 20.9, "asymmetry": 0.53, "Vzz_axis": "towards a neighbouring O", "isotope": "63Cu", "quadrupole_coupling_size_MHz": 111, "highest_NQR_line_MHz": 58.2}, "Fe": {"Vzz_1e21_V_per_m2": -5.72, "asymmetry": 0.93}, "P1": {"Vzz_1e21_V_per_m2": -1.06, "asymmetry": 0.72}, "P2": {"Vzz_1e21_V_per_m2": -2.01, "asymmetry": 0.72}, "O1": {"Vzz_1e21_V_per_m2": -11.7, "asymmetry": 0.2, "isotope": "17O", "quadrupole_coupling_size_MHz": 7.24, "highest_NQR_line_MHz": 2.16}, "O2": {"Vzz_1e21_V_per_m2": 3.9, "asymmetry": 0.74, "isotope": "17O", "quadrupole_coupling_size_MHz": 2.42, "highest_NQR_line_MHz": 0.667}, "O3": {"Vzz_1e21_V_per_m2": 4.12, "asymmetry": 0.22, "isotope": "17O", "quadrupole_coupling_size_MHz": 2.55, "highest_NQR_line_MHz": 0.758}, "O4": {"Vzz_1e21_V_per_m2": 8.51, "asymmetry": 0.76, "isotope": "17O", "quadrupole_coupling_size_MHz": 5.27, "highest_NQR_line_MHz": 1.45}, "O5": {"Vzz_1e21_V_per_m2": 8.67, "asymmetry": 0.74, "isotope": "17O", "quadrupole_coupling_size_MHz": 5.37, "highest_NQR_line_MHz": 1.48}, "O6": {"Vzz_1e21_V_per_m2": 9.84, "asymmetry": 0.63, "isotope": "17O", "quadrupole_coupling_size_MHz": 6.09, "highest_NQR_line_MHz": 1.71}, "O7": {"Vzz_1e21_V_per_m2": 8.93, "asymmetry": 0.85, "isotope": "17O", "quadrupole_coupling_size_MHz": 5.53, "highest_NQR_line_MHz": 1.5}, "O8": {"Vzz_1e21_V_per_m2": 9.13, "asymmetry": 0.56, "isotope": "17O", "quadrupole_coupling_size_MHz": 5.65, "highest_NQR_line_MHz": 1.61}, "O9": {"Vzz_1e21_V_per_m2": 8.71, "asymmetry": 0.72, "isotope": "17O", "quadrupole_coupling_size_MHz": 5.39, "highest_NQR_line_MHz": 1.49}}}, "structure": {"cell": {"a": 15.983, "b": 5.965, "c": 9.584, "beta": 114.37}, "sites": [["Cu", "4i", 0.0306, 0, 0.817], ["Cu", "4i", 0.1301, 0, 0.1334], ["Cu", "8j", 0.1144, 0.2446, 0.4464], ["Fe", "4e", 0.25, 0.25, 0], ["P", "4i", 0.2701, 0, 0.7222], ["P", "4i", 0.4173, 0, 0.2922], ["O", "2a", 0, 0, 0], ["O", "4i", 0.1013, 0, 0.3071], ["O", "4i", 0.1603, 0, 0.9491], ["O", "4i", 0.1696, 0, 0.6011], ["O", "4i", 0.3393, 0, 0.6511], ["O", "4i", 0.3401, 0, 0.1251], ["O", "4i", 0.3741, 0, 0.4121], ["O", "8j", 0.0266, 0.2862, 0.6854], ["O", "8j", 0.2163, 0.2897, 0.1777]], "relaxed_in": "r²SCAN+U (U = 3 eV on Cu and 2.5 eV on Fe)", "starting_structure": "a calculated one from the Materials Project"}, "ground_state": {"method": "r²SCAN+U", "program": "dft", "energy_above_hull_meV_per_atom": 16, "magnetic_order": "antiferromagnetic"}, "notes_on_the_results": {"notes": ["By Löwdin's projections, Cu1's d orbitals hold 9.26 electrons, and dxy + dx²−y² − (dxz + dyz)/2 − dz² is +0.65, with z along the axis of Vzz; Cu2's d orbitals hold 9.27 electrons, and dxy + dx²−y² − (dxz + dyz)/2 − dz² is +0.60, with z along the axis of Vzz; Cu3's d orbitals hold 9.25 electrons, and dxy + dx²−y² − (dxz + dyz)/2 − dz² is +0.65, with z along the axis of Vzz. These counts move charge from anions to cations, so they compare only between sites with like neighbours, and to about 0.03 electron. A positive imbalance makes Vzz more positive, but uneven p orbitals, which aren't counted, often outweigh it.", "Where the asymmetry is near 1, Vzz's sign and axis say little.", "The remaining notes are on the crystal's structure and ground state.", "The electrons with a U may settle in several states, and this is the lowest that a search found in this cell."]}, "run_times": {"this_property": ["r²SCAN+U single point with electric field gradients (70 atoms, 54 k-points, spin-polarised): 5.2 min on 16 vCPUs (AMD EPYC).", "r²SCAN+U single point (70 atoms, 54 k-points, spin-polarised): 6.3 min on 16 vCPUs (AMD EPYC).", "Together these used 3.1 vCPU-hours."]}}